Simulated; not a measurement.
{"formula": "ThCo2Sn2", "space_group": "P4/nmm", "property": "magnetocrystalline anisotropy and orbital moments", "method": {"name": "r²SCAN with spin–orbit coupling, in the projected form, by second variation, summed by tetrahedra, without the spins' canting", "program": "dft", "known_error": "On 20 ferromagnetic metals in our tests, given their measured structures and orders, it had the measured easy direction for 16 and the anisotropy constant within a factor of two for 10, but another order can reverse its sign. r²SCAN has no unique form for spins that can tilt. On 60 random magnets with small cells, in the DFT code but with smearing, older PAW data and coarser k-meshes, the spin–orbit part in its multicollinear form, which we trust less, differed from the projected form's by a median of 21%, and had the other sign for 6."}, "notes": ["With so heavy an element, second variation can be a third off a self-consistent result.", "The anisotropy is for 0 K, and includes the dipolar energy. We haven't tested the orbital moments against measurements.", "The remaining notes are on the crystal's structure and ground state.", "r²SCAN puts the magnetic metals Cr, Fe and Co too low in energy beside many of their compounds, so one that has been made can seem unstable, most of all where that element is among its competing phases.", "r²SCAN can give a metal moments that are too large, or that the real one lacks, and can choose the wrong order."], "caution": "The crystal's structure or ground state is in some doubt; see the notes after the results.", "values": {"anisotropy_constant_MJ_per_m3": 0.44, "anisotropy_energy_meV_per_magnetic_atom": 0.14, "easy_axis": "[1 1 0.42]", "hard_axis": "[1 1 −0.89]", "direction_is_clear_of_the_k_point_error": true, "orbital_moments_μB": {"spins along [1 1 0.42]": {"Co1": 0.095, "Co2": 0.115}, "spins along [1 −1 0]": {"Co1": 0.097, "Co2": 0.11}}}, "structure": {"origin_choice": 2, "cell": {"a": 4.42, "c": 10.199}, "sites": [["Th", "2c", 0.25, 0.25, 0.237], ["Co", "2a", 0.75, 0.25, 0], ["Co", "2c", 0.25, 0.25, 0.6311], ["Sn", "2b", 0.75, 0.25, 0.5], ["Sn", "2c", 0.25, 0.25, 0.8744]], "relaxed_in": "r²SCAN", "starting_structure": "a calculated one from the Materials Project"}, "ground_state": {"method": "r²SCAN", "program": "dft", "energy_above_hull_meV_per_atom": 89, "magnetic_order": "antiferromagnetic"}, "notes_on_the_results": {"notes": ["In the calculated order, spins are opposed in half of the Co1–Co1 pairs at 3.13 Å and in half of the Co2–Co2 pairs at 4.11 Å. An element's sites are numbered as they come in the structure. The real crystal's pattern can be another.", "Spin–orbit coupling is added to the collinear state by second variation. In r²SCAN the spin moments within atomic spheres are Co1 ±1.37, Co2 ±1.20 μB.", "The easiest direction is [1 1 0.42]. Spins along [1 −1 0] cost 0.137 meV per magnetic atom more, and along [1 1 −0.89], the hardest, 0.367. The barrier between the first two is K = 0.44 MJ/m³, to within about 0.02 from the k-points and how they are summed. The order has less symmetry than the crystal, and these directions are for one of its domains.", "In meV per magnetic atom, the energy along [1 −1 0] less that along [1 1 0.42] is made of +0.131 from spin–orbit coupling in second variation with smearing, +0.010 from removing the smearing and −0.004 from the dipolar fields between the atoms (without a sample's shape). Half the change in each element's spin–orbit energy is Th +0.274, Co +0.010, Sn −0.146. That splits what two elements cause together equally between them, and would add up to the first part if second order were exact.", "Orbital moments are means over a site's atoms, projected on orthogonalised (Löwdin) atomic orbitals, in second variation, and positive where parallel to the atom's spin.", "The dipolar part is summed over the spin density of the run without spin–orbit coupling. It leaves out each atom's field on itself, taking an atom to be all the points that lie nearest to it. With touching spheres as the atoms, it would be −0.003 meV per magnetic atom, in place of −0.004.", "In its projected form, r²SCAN sees the spin density only along the direction that is being tested, so a tilt of the spins away from that direction has no exchange field. Symmetry lets the spins cant when they lie along some of these directions. The projected form leaves out the energy of that canting, which can exceed the whole anisotropy, and reverse its sign.", "The finest k-mesh has 768 points. The directions' energies are summed on it by tetrahedra, which have no smearing but converge more slowly with the k-mesh. The density, the spin and orbital moments and the elements' shares have a Gaussian smearing of 0.1 eV. The PAW data and the cutoff, of 561 eV, are the defaults of the DFT code.", "The remaining notes are on the crystal's structure and ground state.", "Learned potentials relaxed some other structures of this formula and put them higher, and DFT didn't calculate them, so one may still be lower.", "In its magnetic order, a distortion strains the crystal by up to 0.6% and shifts atoms by up to 0.05 Å, which is averaged out in the structure that is given."]}, "run_times": {"this_property": ["r²SCAN single point (20 atoms, 96 k-points, spin-polarised): 31 s on 16 vCPUs (Intel Xeon).", "NumPy and SciPy, dipolar sum over the spin density: 6 s on 16 vCPUs (Intel Xeon).", "r²SCAN single point with force-theorem magnetic anisotropy, continued from the converged state (20 atoms, 96 k-points, 768-point k-mesh for the non-self-consistent bands, spin-polarised): 10 min on 16 vCPUs (Intel Xeon).", "Together these used 2.8 vCPU-hours."]}}